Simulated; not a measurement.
{"formula": "Sr5BiP2", "space_group": "I4/mcm", "property": "Bader charges", "method": {"name": "r²SCAN+rVV10, with Bader's analysis of the density", "program": "our DFT code", "known_error": "In our tests on over 100 crystals, our DFT code's and VASP's mean charges of an element differed by 0.01 e in the median, and by about 0.3 e at most, in perchlorates, where our DFT code's match a calculation with all the electrons."}, "notes": ["Sites are numbered by element in the order of the structure's list, and are given only where an element's atoms differ by 0.05 e or more.", "A Bader charge is not an oxidation state: in a salt it's usually smaller, and in an alloy it also counts how the atoms share the space.", "Our own script averages the atoms' charges, and gives any maximum of the density on a bond between two like atoms of a non-metal or metalloid to those atoms.", "The values leave out spin–orbit coupling.", "The remaining notes are on the crystal's structure and ground state.", "Without spin–orbit coupling, the gap in r²SCAN+rVV10 of a compound of Pb, Bi or Po can be far wider than the real one, as it is in PbTe and Bi₂Te₃.", "r²SCAN+rVV10 can choose the wrong magnetic order, or give one to a crystal that really has none."], "caution": "The crystal's structure or ground state is in some doubt; see the notes after the results.", "values": {"mean_charges_e": {"Sr": 1.31, "Bi": -2.08, "P": -2.05}, "charges_of_unlike_sites_e": {"Sr1": 1.36, "Sr2": 1.3}, "mean_basin_volumes_Å3": {"Sr": 22.3, "Bi": 62.6, "P": 39.0}, "electrons_outside_the_atoms_per_formula_unit": 0.37}, "structure": {"cell": {"a": 8.441, "c": 14.587}, "sites": [["Sr", "4c", 0, 0, 0], ["Sr", "16l", 0.1507, 0.6507, 0.1312], ["Bi", "4a", 0, 0, 0.25], ["P", "8h", 0.3421, 0.8421, 0]], "relaxed_in": "r²SCAN+rVV10", "starting_structure": "a guess, made by putting other elements into another crystal's structure, and relaxing or resizing it with learned potentials"}, "ground_state": {"method": "r²SCAN+rVV10", "program": "our DFT code", "energy_above_hull_meV_per_atom": 0, "magnetic_order": "ferromagnetic", "kind_of_order_is_decided_in_this_method": false}, "notes_on_the_results": {"notes": ["The density has maxima away from the nuclei, whose 0.37 electrons per formula unit belong to no atom.", "The basins leave out 3% of the cell, where the density is under 0.001 electrons per bohr³ or belongs to no atom.", "The remaining notes are on the crystal's structure and ground state.", "The magnetic order is undecided, since a rougher run with opposed spins, which are slight within the atomic spheres, ended near or below parallel spins and wasn't followed up."]}, "run_times": {"this_property": ["Our DFT code, r²SCAN+rVV10 single point with Bader charges (16 atoms, 75 k-points, spin-polarised): 27 s on 16 vCPUs (AMD EPYC)."]}}